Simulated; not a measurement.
{"formula": "Nd4Ni3O8", "space_group": "I4/mmm", "property": "dielectric response", "method": {"name": "r²SCAN+U (U = 2.4 eV on Ni) finite displacements for the vibrations and the Born charges, by forces and Berry phases, and PBEsol+U (U = 6.2 eV on Ni) perturbation theory for the electronic permittivity, at 0 K, in its magnetic order and averaged over that order's domains", "program": "our DFT code", "known_error": "In our tests on magnetic insulators, nearly all with a U, PBEsol's electronic permittivity on its own structures was typically 17% above the measured one (17 crystals, whose mean errors ran from 5 to 40%), and in CrN, where it stood in as it does here, both permittivities were about 35% above those of one measured film, but no tested crystal had 4f in the core."}, "notes": ["The indices and the reflectance, at normal incidence, hold well below the gap and above the vibrations, and the polarisability is by Clausius and Mossotti's relation. A single permittivity is a mean over directions, and the single index and the reflectance follow from the mean electronic permittivity. The principal indices are listed lowest first, and the birefringence is their spread.", "Tensors have x along a and y in the plane of a and b, and a Born tensor is that of the atom at its site's listed position, with a row for each direction of the field. An element's sites are numbered in the structure's order.", "The listed frequencies are harmonic, at Γ and transverse, with each degenerate set given once. Stability away from Γ wasn't calculated.", "The remaining notes are on the crystal's structure and ground state.", "Nd is calculated as trivalent, with its 4f electrons held in the core, so their moment and levels are left out. Its PAW file is pslibrary's, regenerated with an added f projector that was set by agreement with VASP.", "In our tests on oxides, the gap in r²SCAN with a U missed measured ones by 0.5 eV on average, and was about as often too wide as too narrow.", "r²SCAN+U can choose the wrong magnetic order, or give one to a crystal that really has none."], "caution": "Some of these results are doubtful; see the notes after them.", "structure": {"cell": {"a": 3.981, "c": 25.025}, "sites": [["Nd", "4e", 0, 0, 0.2987], ["Nd", "4e", 0, 0, 0.4337], ["Ni", "2a", 0, 0, 0], ["Ni", "4e", 0, 0, 0.1192], ["O", "4c", 0, 0.5, 0], ["O", "4d", 0, 0.5, 0.25], ["O", "8g", 0, 0.5, 0.1255]], "relaxed_in": "r²SCAN+U (U = 2.4 eV on Ni)", "starting_structure": "a measured one from the Crystallography Open Database"}, "values": {"static_permittivity": 25.7, "electronic_permittivity": 7.18, "ionic_permittivity": 18.5, "refractive_index": 2.68, "principal_refractive_indices": [2.481, 2.481, 3.04], "birefringence": 0.559, "reflectance_below_the_gap": 0.208, "electronic_polarisability_Å3_per_formula_unit": 31.9, "static_permittivity_tensor": [[27.2, 0, 0], [0, 27.2, 0], [0, 0, 22.8]], "electronic_permittivity_tensor": [[6.16, 0, 0], [0, 6.16, 0], [0, 0, 9.24]], "born_charges_e": [{"site": "Nd1", "mean": 4.89, "tensor": [[4.14, 0, 0], [0, 4.14, 0], [0, 0, 6.39]]}, {"site": "Nd2", "mean": 3.56, "tensor": [[4.57, 0, 0], [0, 4.57, 0], [0, 0, 1.54]]}, {"site": "Ni1", "mean": 1.41, "tensor": [[1.39, 0, 0], [0, 1.39, 0], [0, 0, 1.46]]}, {"site": "Ni2", "mean": 0.88, "tensor": [[1.55, 0, 0], [0, 1.55, 0], [0, 0, -0.45]]}, {"site": "O1", "mean": -2.16, "tensor": [[-2.65, 0, 0], [0, -2.74, 0], [0, 0, -1.08]]}, {"site": "O2", "mean": -3.15, "tensor": [[-2.82, 0, 0], [0, -2.82, 0], [0, 0, -3.83]]}, {"site": "O3", "mean": -2.36, "tensor": [[-2.66, 0, 0], [0, -2.77, 0], [0, 0, -1.65]]}], "infrared_active_frequencies_cm-1": [36, 81, 118, 145, 157, 158, 278, 290, 341, 366, 410, 502, 527, 558], "permittivity_that_each_adds": [2.58, 0.32, 1.97, 5.84, 0.51, 0.07, 1.69, 3.45, 0.9, 0.13, 0.05, 0.41, 0.38, 0.22], "other_optical_frequencies_cm-1": [55, 114, 121, 152, 186, 212, 228, 229, 330, 332, 368, 398, 505, 527], "highest_polar_longitudinal_frequency_cm-1": 611}, "ground_state": {"method": "r²SCAN+U", "program": "our DFT code", "energy_above_hull_meV_per_atom": 134, "magnetic_order_without_4f_moments": "antiferromagnetic"}, "notes_on_the_results": {"notes": ["Perturbation theory here doesn't take r²SCAN with spin, so the electronic permittivity is PBEsol+U's, on the same structure. HSE06 gave no electronic permittivity. The response to a field didn't converge with the k-points of our usual mesh, and no finer one was run. So PBEsol stood in for HSE06, with a U of 6.2 eV on Ni. In our tests PBEsol+U's value was 8 to 34% above HSE06's in seven magnets, and 81% in one with a narrow gap, so it doesn't compare well with another crystal's in HSE06.", "Of the 18.5 that the ions add to the mean permittivity, 5.84 comes from the vibration at 145 cm⁻¹ (kinetic energy 39% Ni, 39% Nd and 22% O), 3.45 from that at 290 cm⁻¹ (79% O and 21% Ni) and 2.58 from that at 36 cm⁻¹ (83% Nd). The polar vibrations' mean frequency, weighted by what each adds and taken over inverse squares, is 85 cm⁻¹.", "The lowest optical vibration's kinetic energy is 83% Nd, and the highest one's 86% O and 14% Ni.", "With so narrow a gap the electronic permittivity can be far off.", "Whether it has a gap depends on its magnetic state, since it is a metal in at least one other that was tried.", "The structure's symmetry forbids piezoelectricity.", "For comparison, the crystal was relaxed again and calculated wholly in PBEsol, with a U of 6.2 eV on Ni. Its volume there is 1.2% smaller. Its gap on the k-mesh is then 0.80 eV. That gives a mean electronic permittivity of 6.73 and a static one of 34.0, with the lowest vibration at 23 cm⁻¹. That relaxation, and any run in PBEsol with phonons or Berry phases, count in this record's times, but not in its values.", "The remaining notes are on the crystal's structure and ground state.", "The lowest calculated mixture of competing phases rests on the fitted energy of Ni, with which that metal's compounds are usually off by 0.1 eV for each of its atoms, and seldom by over 0.3. Alloys and other metal-rich compounds of Ni are left out in r²SCAN+U, and one of them might lower the mixture."]}, "run_times": {"this_property": ["Our DFT code, r²SCAN+U finite-difference Γ-point phonons with their ground state (30 atoms, 60 k-points, spin-polarised): 43 min on 16 vCPUs (AMD EPYC).", "Our DFT code, r²SCAN+U single point with Berry-phase polarisation, 19 runs (30 atoms, 7×7×7 k-mesh, spin-polarised): 68 s to 6.3 min each on 16 vCPUs (AMD EPYC), summing to 67 min.", "Our DFT code, HSE06 single point (30 atoms, 20 k-points, spin-polarised): 15 min on 16 vCPUs (AMD EPYC).", "Our DFT code, HSE06 DFPT permittivity and Born charges with their ground state (30 atoms, 20 k-points, spin-polarised): 82 min on 32 vCPUs (AMD EPYC).", "Our DFT code, PBEsol+U single point, 4 runs (30 atoms, 32 k-points, spin-polarised): 49 s to 3.0 min each on 4 vCPUs (AMD EPYC), summing to 7.8 min.", "Our DFT code, PBEsol+U single point, 3 runs (30 atoms, spin-polarised): from 25 s (100 k-points) to 56 s (160 k-points) on 16 vCPUs (AMD EPYC), summing to 1.9 min.", "Our DFT code, PBEsol+U search for the lowest filling of the orbitals (30 atoms, 9 k-points, spin-polarised, light settings): 2.8 min on 4 vCPUs (AMD EPYC).", "Our DFT code, PBEsol+U single point with band energies, 6 runs (30 atoms, 100 k-points, spin-polarised): from 21 s (bands at 10 k-points) to 58 s (bands at 78 k-points) on 16 vCPUs (AMD EPYC), summing to 3.5 min.", "Our DFT code, PBEsol+U DFPT permittivity and Born charges with their ground state (30 atoms, 60 k-points, 288-point k-mesh for the field's response in a reduced basis, spin-polarised): 9.8 min on 32 vCPUs (Intel Xeon).", "Our DFT code, PBEsol+U relaxation (30 atoms, 48 k-points, spin-polarised, 7 steps): 1.8 min on 16 vCPUs (AMD EPYC).", "Our DFT code, PBEsol+U DFPT Γ-point phonons, permittivity and Born charges with their ground state (30 atoms, 64 k-points, 256-point k-mesh for the field's response in a reduced basis, spin-polarised): 1.7 h on 32 vCPUs (AMD EPYC).", "Together these used 139 vCPU-hours."]}}